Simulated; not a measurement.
{"step": "CH3CH2CH3* → CH3CH2CH2* + H*", "face": "Ru(10-11)", "about": "Part of a network of reactions for the thermal atomic layer deposition of Ru on itself. The slab was cut from the crystal at rev-vdW-DF2's lattice (a = 2.711, c = 4.276 Å), and is 6.5 Å thick, with its lowest 50% of atoms held. In rev-vdW-DF2 its surface energy is 10% above that of the lowest face that was tried, (0001). In rev-vdW-DF2's tests of this slab with Cl, CO and an adatom, a finer k-mesh than the energies' moved an energy of adsorption by up to 0.02 eV (1.0%), a wider cell (where the site was the same) by 0.008 eV (0.4%), and more held layers by 0.09 eV (4.8%), where the percentages are of those energies' mean size.", "method": "Plane-wave PAW DFT in our DFT code. rev-vdW-DF2 made the structures and vibrations, from starts that learned potentials proposed, and r²SCAN+rVV10, optB88-vdW and RPBE are single points on those structures. optB88-vdW is close kin to rev-vdW-DF2, so their agreement shows little, and RPBE has no dispersion, so it binds large fragments too weakly. A star marks what is adsorbed. Each fragment is alone in its cell on a clean face, where a film that grows is crowded and rough. Energies are electronic, with no zero-point energy unless they say so. The slab is Ru56, with its lowest 28 atoms held, in a cell of 0.93 nm² by 25 Å, with a dipole correction. Its k-mesh is 2×2 shifted for structures and 3×3 for energies, which are extrapolated from a Gaussian smearing of 0.2 eV. Each energy had a search for lower electronic states. rev-vdW-DF2's also tested for a magnet, and the other methods have spin only where it found one. Wavenumbers are with the slab held still, so by the reduced mass the stretch of a bond to one of its atoms is too low, by up to about half where that atom is much the lighter. Reactants and products are each at their lowest found, and apart, from runs that aren't among those timed here. Free molecules and solids were relaxed in rev-vdW-DF2 too, in cells and meshes of their own, and each method has one cutoff for them and the slab. Atoms count as bonded within 1.22 times the sum of their covalent radii plus 0.1 Å, and hollows of different stacking aren't told apart.", "search": "The learned potential PET-MAD began 18 scans and 40 guesses with the bonds half made, and refined the lowest, which it also tried at 24 other places. Another learned potential climbed from 32 copies of the lowest tops. DFT tried 4 of the lowest paths, and a lower one may exist. Moves between sites and conformers are taken to be faster than the step. One calculator jumped between all these structures, which is the likely cause of any warning on its trajectory's energy.", "known_errors": ["Against 15 barriers of small molecules on Ru, Rh, Ir and NiAl, derived from measurements (three are those of functionals that match molecular beams, one of them RPBE), the mean absolute error was 0.41 eV (46% of the mean size) in rev-vdW-DF2, 0.50 (55%) in r²SCAN+rVV10, 0.35 (39%) in optB88-vdW and 0.16 (18%) in RPBE. On average rev-vdW-DF2 put the 7 from the gas 0.56 eV (77%) too low, the 5 splittings on the surface 0.29 eV (31%) too low and the 3 recombinations 0.28 eV (22%) too high. In rev-vdW-DF2, 29 differences between them of over 0.2 eV (0.87 on average) were 58% off, and 86% had the right sign. So rev-vdW-DF2 missed our pass mark (0.2 eV and 25%, with differences under 50% off and 85% right in sign). RPBE met it. Trends between faces are barely tested. No measured case had a halogen, a precursor or a large ligand, or was on Mo or a silicide.", "A random 162 steps were searched again on PET-MAD alone, about three times as hard and from another seed. In rev-vdW-DF2 its top was over 0.1 eV lower (about 14% of a typical barrier) in 24, and that much higher in 11. Only 10 of the lower ones were converged saddles that lead to the products, and those were at most 0.5 eV lower.", "As a test of the program alone, VASP made r²SCAN+rVV10 single points on the same structures for 1099 steps of smaller fragments without spin. Its barriers differed from our DFT code's by a mean 0.004 eV (0.6% of their mean size), and by at most 0.03."], "outcome": "The top is a saddle that was converged on DFT's forces, with a negative curvature along its mode. DFT relaxations from its two sides gave the structures before and after it. Those could stop at 0.05 eV/Å, so either may be a shelf and no true minimum.", "top_above_the_reactants_eV": {"rev-vdW-DF2": 0.52, "r²SCAN+rVV10": 0.51, "optB88-vdW": 0.62, "RPBE": 0.76, "range": "0.25 eV, 41% of their mean size (0.11 eV without RPBE)"}, "top_above_the_free_molecule_eV": {"rev-vdW-DF2": 0.06, "r²SCAN+rVV10": -0.1, "optB88-vdW": 0.09, "RPBE": 1.01, "range": "1.11 eV, 352% of their mean size (0.19 eV without RPBE)", "signs": "differ"}, "reaction_energy_eV": {"rev-vdW-DF2": -0.51, "r²SCAN+rVV10": -0.68, "optB88-vdW": -0.28, "RPBE": -0.07, "range": "0.61 eV, 158% of their mean size (0.40 eV without RPBE)", "signs": "agree"}, "rates": {"about": "By transition-state theory, at kT/h over the highest in free energy of the top and the two sides, with no tunnelling, diffusion or count of equivalent paths. Where two fragments meet, a constant is per site, and is to be multiplied by both coverages. The adsorbate's atoms vibrate harmonically on a rigid slab, with imaginary modes and those under 50 cm⁻¹ raised to that, which understates the entropy of what is loosely bound.", "°C": [200, 300, 400], "forward": {"rev-vdW-DF2_zero_point_change_to_the_top_eV": -0.13, "rev-vdW-DF2_prefactor_over_the_top_at_300_°C_per_s": "5.8e+11", "log10_rate_constant_per_s": {"rev-vdW-DF2": [7.6, 8.3, 8.9], "r²SCAN+rVV10": [7.7, 8.4, 9.0], "optB88-vdW": [6.6, 7.5, 8.2], "RPBE": [5.1, 6.3, 7.1], "range": [2.6, 2.1, 1.9], "range_without_RPBE": [1.1, 0.9, 0.8]}}, "backward": {"rev-vdW-DF2_zero_point_change_to_the_top_eV": 0.05, "rev-vdW-DF2_prefactor_over_the_top_at_300_°C_per_s": "2.1e+13", "log10_rate_constant_per_s": {"rev-vdW-DF2": [1.7, 3.7, 5.2], "r²SCAN+rVV10": [0.0, 2.4, 4.1], "optB88-vdW": [3.2, 5.0, 6.3], "RPBE": [3.9, 5.6, 6.8], "range": [3.9, 3.2, 2.7], "range_without_RPBE": [3.2, 2.6, 2.2]}}, "from_the_gas": {"about": "Of an ideal gas that is trapped at every collision, and then either leaves or takes this step, on 15 sites a nm².", "collisions_per_site_and_s_at_10_Pa": [12000.0, 11000.0, 10000.0], "log10_chance_per_collision": {"rev-vdW-DF2": [-3.0, -3.0, -3.0], "r²SCAN+rVV10": [-1.4, -1.7, -1.9], "optB88-vdW": [-3.3, -3.3, -3.2], "RPBE": [-13.1, -11.4, -10.1], "range": [11.7, 9.7, 8.2], "range_without_RPBE": [1.9, 1.6, 1.3]}}}, "in_rev-vdW-DF2": {"apart": {"CH3CH2CH3*": "no bond to the slab", "CH3CH2CH2*": "C to 3 Ru; H to 1 Ru (×2); C to 1 Ru", "H*": "H to 3 Ru"}, "along_the_path": {"before": {"eV_against_the_top_on_the_structures_mesh": -0.52, "parting_C1–H2_Å": 1.13, "bonded": "no bond to the slab"}, "top": {"eV_against_the_top_on_the_structures_mesh": 0.0, "parting_C1–H2_Å": 1.55, "bonded": "C to 1 Ru; H to 1 Ru"}, "after": {"eV_against_the_top_on_the_structures_mesh": -0.71, "parting_C1–H2_Å": 2.89, "bonded": "C to 2 Ru; H to 2 Ru; H to 1 Ru"}}, "at_the_top": {"bonds_to_the_slab_Å": {"C1–Ru(s)": [2.29], "H2–Ru(s)": [1.71]}, "own_bonds_Å": {"C1–C5": 1.52, "C5–C8": 1.52}, "bader_charge_e": -0.12, "bader_charges_e": {"C1": -0.16, "C5": 0.07, "C8": -0.0}, "work_function_eV": {"clean": 5.2, "with_it": 4.46}, "d_band_centre_of_the_bonded_atoms_when_clean_eV": -1.37, "largest_move_of_a_slab_atom_Å": 0.11, "wavenumbers_cm-1": "875i 63 70 107 120 227 325 349 398 493 726 766 861 938 971 1047 1108 1165 1235 1292 1320 1381 1404 1422 1447 1689 2590 2903 2922 2940 2966 2999 3013", "structure_Å": "C1 0.00 0.00 2.38; H2 1.04 -0.06 1.23; H3 0.35 0.99 2.71; H4 -1.10 -0.02 2.44; C5 0.61 -1.12 3.22; H6 0.37 -0.90 4.28; H7 1.71 -1.10 3.14; C8 0.09 -2.51 2.88; H9 -1.01 -2.54 2.81; H10 0.41 -3.27 3.61; H11 0.56 -2.86 1.92; Ru(s) -0.25 -0.08 0.11"}}, "notes": ["In RPBE the reactant lies above the free molecule at this structure, so that method's rates here mean little.", "No barrier was sought between the gas and its adsorbed state."], "run_times": ["a search for a fragment's poses with the learned potential PET-MAD (67 atoms): 402 s on 16 vCPUs (Intel Xeon).", "a search for a step's saddles with the learned potential PET-MAD (67 atoms): 438 s on 16 vCPUs (AMD EPYC).", "rev-vdW-DF2 search for a saddle and its ends in our DFT code, with the learned potential PET-MAD choosing the steps, 2 runs (67 atoms): 302 to 2,064 s each on 16 vCPUs (AMD EPYC, Intel Xeon).", "rev-vdW-DF2 relaxation of a slab in our DFT code (56 atoms): 27 s on 16 vCPUs (AMD EPYC).", "rev-vdW-DF2 single point on a slab in our DFT code, with a search for lower electronic states, 3 runs (56 to 67 atoms): 19 to 386 s each on 16 vCPUs (AMD EPYC).", "r²SCAN+rVV10 single point on a slab in our DFT code, with a search for lower electronic states, 2 runs (56 to 67 atoms): 107 to 184 s each on 16 vCPUs (AMD EPYC).", "optB88-vdW single point on a slab in our DFT code, with a search for lower electronic states, 2 runs (56 to 67 atoms): 52 to 68 s each on 16 vCPUs (AMD EPYC, Intel Xeon).", "RPBE single point on a slab in our DFT code, with a search for lower electronic states, 2 runs (56 to 67 atoms): 29 to 55 s each on 16 vCPUs (AMD EPYC, Intel Xeon).", "searches for saddles and their ends with a learned potential, and not DFT (67 atoms): 20 s on one shared H100.", "rev-vdW-DF2 force constants of an adsorbate by finite differences in our DFT code, 2 runs (67 atoms): 348 to 472 s each on 16 vCPUs (AMD EPYC)."]}